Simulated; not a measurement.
{"property": "core-level binding energies and their shifts (XPS)", "surface": "bare Ta(110)", "species": "What this step leaves on the surface.", "step": "Further dissociation, on bare Ta(110): first TiCl₄ dissociates at its bond to Cl; and in this step the fragment gives Cl to the face", "equation": "TiCl₃* → TiCl₂* + Cl*", "notation": "A star marks what is bound to the surface.", "molecules": ["TiCl₄, titanium tetrachloride"], "structure_from": "r²SCAN+rVV10 in our DFT code relaxed it, after a search with a learned potential. In that functional the step's energy is -0.23 eV, where a negative one is downhill. That doesn't show that the step occurs, and the product may have lower forms.", "series": ["Core levels after a step on several surfaces: first TiCl₄ dissociates at its bond to Cl; and in this step the fragment gives Cl to the face, changing the surface", "Core levels after a step on bare Ta(110): first TiL₄ dissociates at its bond to L; and in this step the fragment gives L to the face, changing the ligand L", "Core levels after a step on bare Ta(110): TiCl₄ loses one Cl after another, the first as it arrives from the gas, changing the number of ligands already lost"], "slab": "The slab was cut from the bulk crystal, with 4 atomic layers. The lowest 2 are held at the bulk's places. Here its cell has 64 Ta, Ti and 4 Cl in all, on 1.23 nm², which makes 0.81 of the added species per nm².", "definition": "A binding energy is the energy that takes one electron out of that atom's core shell, with the other electrons relaxed and the nuclei held, as in the main line of an X-ray photoelectron spectrum (XPS). It counts from the Fermi level. For a shift from a gas, the clean face's work function is added. A shift is this line less the other, so that a positive one is a higher binding energy. Its initial-state part is the change in the depth of the shell's Kohn–Sham level without a hole, and its final-state part is the rest, which is negative where the hole is better screened. Satellites, multiplets and vibrations are left out.", "method": "Plane-wave PAW DFT in VASP 6.6.1, in r²SCAN, RPBE and PBEsol, all on that one structure, with a cutoff of 450 eV, real-space projectors, Gaussian smearing of 0.15 eV, a shifted 3×3 mesh, and the Coulomb kernel cut off across the vacuum. The PAW files are Ta_pv, Ti_sv and Cl_GW. Each energy is the difference of two self-consistent total energies, with and without the hole (ΔSCF). The hole is spherical and has no spin, and the rest of the core is frozen. The runs are spin-polarised, with a free moment. The electron goes to the Fermi level. Our own classical correction, for a charge and its mirror image with the calculated dipole, takes out the repulsion of the hole's periodic images. Where a run lost the species' moment, it was started again with a moment held at first and then freed, and the lower state is used, unless that start failed or strongly magnetised the slab. Charges are Bader's, from critic2, and count the hole's own. They're only a rough guide to a shift, since a hole makes its atom's basin swell, and the border between two atoms of one element moves easily. So a species' gain of Bader electrons overstates what the hole draws from the slab, most of all where its atom is bonded to the surface. A bond here is a distance within about 0.4 Å of the sum of two covalent radii.", "scale": "The calculation gives only differences, so each functional is made to match one measured line of each element, which no shift depends on: Ti 2p3/2 at 453.8 eV from the Fermi level in titanium (as given by the X-Ray Data Booklet); Cl 2p3/2 at 207.39 eV in HCl gas (as given by Beach, 1985); Ta 4f7/2 at 21.6 eV from the Fermi level in tantalum (as given by the X-Ray Data Booklet).", "known_errors": "Our lab check was on faces of metals, clean and with atoms or small molecules. r²SCAN missed 19 measured shifts of the substrate's own top atoms by 0.07 eV on average, or 20% of their mean size (RPBE by 0.06 eV and PBEsol by 0.06 eV), and by 0.1 at most, and had the right sign in 15 of the 15 of 0.2 eV or more. It missed 34 binding energies by 0.20 eV on average, or 0.05% (RPBE by 0.26 eV and PBEsol by 0.27 eV), and by 0.7 at most. In a change of those from one species or surface to another it missed by 0.29 eV, or 23% of the changes' mean size. That met our own marks. It had no case like this one, with such a species on this sort of substrate, so these values' errors may be larger. A transition metal's own line in a compound is less sure: r²SCAN missed 6 measured shifts of Ti, Cr, Fe and Co between gases by 0.45 eV on average, or 18% (HSE06 by 0.30 eV). The scale of Ti is set in a metallic crystal, and carries over to other materials less well. On such scales r²SCAN's binding energies of gases were off from measurements by -0.1 to +0.1 eV for Sn, -1.2 to -0.3 eV for Ti, -1.1 to -0.3 eV for Cr, +0.3 to +0.4 eV for Fe and +0.2 to +0.9 eV for Co (at most 0.3%), and no other element was tested. A distance between such a line and another element's has that error too, and shifts between like compounds should be surer. On the molecules by which we chose the PAW files, r²SCAN's shifts differed on average from those of all-electron PySCF, whose whole core relaxes, by 0.09 eV for Ti (3%; 3 molecules; 0.10 eV in the final-state part alone), 0.09 eV for Cl (3%; 7 molecules; 0.03 eV in the final-state part alone) and 0.19 eV for Ta (6%; 3 molecules; 0.07 eV in the final-state part alone). In tests on Al, Cu or Ru, a line moved by 0.02 eV on average and 0.07 at most with the holes twice as far apart, at the same coverage (6 holes, in PBEsol); by 0.01 eV on average and 0.02 at most with a finer k-mesh (6 holes, in PBEsol); by 0.04 eV on average and 0.14 at most with a cutoff of 600 eV and exact projectors (6 holes, in r²SCAN). At the top of a tall species the holes' distance moved one by 0.11 eV. No thicker slab of a metal was tested. No shift of a surface species from a free molecule was checked against measurements, and such a one also has the error of the face's vacuum level. The lines are for this coverage, and include the field of the species in the other cells. In three PBEsol tests outside metals, a quarter of the coverage moved a line by 0.14 to 0.37 eV, or 14 to 27% of the species' change to the vacuum level. A line also depends on its structure: bonds 0.02 Å shorter moved one molecule's Hf 4f by 0.22 eV.", "substrate": {"about": "Its own lines are of a hole in a supercell of 64 atoms of the bulk crystal, at the slab's calculated lattice. The scales' crystals have lattices of their own, so even a pure metal's line can differ a little from the one that sets its scale.", "binding_energy_eV": {"Ta 4f7/2": {"r²SCAN": 21.57, "RPBE": 21.57, "PBEsol": 21.57}}, "clean_face's_work_function_eV": {"r²SCAN": 4.89, "RPBE": 4.66, "PBEsol": 4.88}, "work_function_with_the_species_in_r²SCAN_eV": 4.06}, "lines": [{"line": "Ti 2p3/2", "atom": "Ti1", "which_is": "Ti in Cl2Ti, bonded to 2 Cl, and to 3 Ta of the surface", "atoms_like_it_with_itself": 1, "bond_lengths_ang": {"Cl": [2.41, 2.41], "surface Ta": [2.4, 3.03, 3.03]}, "height_over_the_clean_face's_outermost_heavy_atom_ang": 2.0, "doubt": "The atom has a moment, so its measured line is split by the hole's spin, and this is only about the mean of those parts. So cases with and without spin compare poorly.", "binding_energy_eV": {"r²SCAN": 452.97, "RPBE": 453.35, "PBEsol": 453.44}, "shifts": [{"from": "free TiCl4's Ti bonded to 4 Cl", "eV": {"r²SCAN": -7.1, "RPBE": -6.58, "PBEsol": -6.23}, "initial-state_part_in_r²SCAN_eV": -2.79, "final-state_part_in_r²SCAN_eV": -4.31}], "in_r²SCAN": {"bader_charge_without_and_with_the_hole_e": [0.94, 0.66], "species'_gain_of_bader_electrons_with_the_hole": 1.23, "moment_without_and_with_the_hole_muB": [0.9, 2.55], "correction_for_the_hole's_images_already_included_eV": 0.0}}, {"line": "Cl 2p3/2", "atom": "Cl2", "which_is": "Cl, bonded to 4 Ta of the surface", "atoms_like_it_with_itself": 2, "bond_lengths_ang": {"surface Ta": [2.53, 2.53, 2.77, 3.09]}, "height_over_the_clean_face's_outermost_heavy_atom_ang": 1.9, "binding_energy_eV": {"r²SCAN": 199.89, "RPBE": 199.9, "PBEsol": 199.92}, "shifts": [{"from": "free TiCl4's Cl bonded to Ti", "eV": {"r²SCAN": -1.25, "RPBE": -1.35, "PBEsol": -1.23}, "initial-state_part_in_r²SCAN_eV": 1.32, "final-state_part_in_r²SCAN_eV": -2.57}], "in_r²SCAN": {"bader_charge_without_and_with_the_hole_e": [-0.74, -0.18], "species'_gain_of_bader_electrons_with_the_hole": 0.49, "correction_for_the_hole's_images_already_included_eV": 0.0}}, {"line": "Cl 2p3/2", "atom": "Cl3", "which_is": "Cl in Cl2Ti, bonded to Ti, and to 2 Ta of the surface", "atoms_like_it_with_itself": 2, "bond_lengths_ang": {"Ti": [2.41], "surface Ta": [2.65, 2.7]}, "height_over_the_clean_face's_outermost_heavy_atom_ang": 2.4, "binding_energy_eV": {"r²SCAN": 199.6, "RPBE": 199.66, "PBEsol": 199.71}, "shifts": [{"from": "free TiCl4's Cl bonded to Ti", "eV": {"r²SCAN": -1.53, "RPBE": -1.59, "PBEsol": -1.44}, "initial-state_part_in_r²SCAN_eV": 0.97, "final-state_part_in_r²SCAN_eV": -2.5}], "in_r²SCAN": {"bader_charge_without_and_with_the_hole_e": [-0.75, -0.17], "species'_gain_of_bader_electrons_with_the_hole": 0.6, "correction_for_the_hole's_images_already_included_eV": 0.0}}, {"line": "Ta 4f7/2", "atom": "Ta4", "which_is": "surface Ta bonded to 10 Ta, and to 2 Cl of the species", "atoms_like_it_with_itself": 2, "bond_lengths_ang": {"Ta": "2.87 to 3.35", "species Cl": [2.7, 2.77]}, "height_over_the_clean_face's_outermost_heavy_atom_ang": 0.2, "binding_energy_eV": {"r²SCAN": 22.35, "RPBE": 22.33, "PBEsol": 22.33}, "shifts": [{"from": "the substrate's own line", "eV": {"r²SCAN": 0.78, "RPBE": 0.76, "PBEsol": 0.77}, "initial-state_part_in_r²SCAN_eV": 0.91, "final-state_part_in_r²SCAN_eV": -0.13}], "in_r²SCAN": {"bader_charge_without_and_with_the_hole_e": [0.28, -0.41], "correction_for_the_hole's_images_already_included_eV": 0.0}}, {"line": "Ta 4f7/2", "atom": "Ta5", "which_is": "surface Ta bonded to 10 Ta, and to Cl and Ti of the species", "atoms_like_it_with_itself": 2, "bond_lengths_ang": {"Ta": "2.81 to 3.37", "species Cl": [2.65], "species Ti": [3.03]}, "height_over_the_clean_face's_outermost_heavy_atom_ang": 0.1, "binding_energy_eV": {"r²SCAN": 22.1, "RPBE": 22.06, "PBEsol": 22.07}, "shifts": [{"from": "the substrate's own line", "eV": {"r²SCAN": 0.53, "RPBE": 0.5, "PBEsol": 0.5}, "initial-state_part_in_r²SCAN_eV": 0.6, "final-state_part_in_r²SCAN_eV": -0.07}], "in_r²SCAN": {"bader_charge_without_and_with_the_hole_e": [0.15, -0.6], "correction_for_the_hole's_images_already_included_eV": 0.0}}, {"line": "Ta 4f7/2", "atom": "Ta6", "which_is": "surface Ta bonded to 10 Ta, and to Cl of the species", "atoms_like_it_with_itself": 6, "bond_lengths_ang": {"Ta": "2.79 to 3.51", "species Cl": [2.53]}, "height_over_the_clean_face's_outermost_heavy_atom_ang": 0.1, "binding_energy_eV": {"r²SCAN": 22.1, "RPBE": 22.06, "PBEsol": 22.06}, "shifts": [{"from": "the substrate's own line", "eV": {"r²SCAN": 0.53, "RPBE": 0.49, "PBEsol": 0.49}, "initial-state_part_in_r²SCAN_eV": 0.62, "final-state_part_in_r²SCAN_eV": -0.09}], "in_r²SCAN": {"bader_charge_without_and_with_the_hole_e": [0.12, -0.6], "correction_for_the_hole's_images_already_included_eV": 0.0}}, {"line": "Ta 4f7/2", "atom": "Ta7", "which_is": "surface Ta bonded to 10 Ta, and to Ti of the species", "atoms_like_it_with_itself": 1, "bond_lengths_ang": {"Ta": "2.65 to 3.27", "species Ti": [2.4]}, "height_over_the_clean_face's_outermost_heavy_atom_ang": -0.3, "binding_energy_eV": {"r²SCAN": 21.36, "RPBE": 21.34, "PBEsol": 21.34}, "shifts": [{"from": "the substrate's own line", "eV": {"r²SCAN": -0.21, "RPBE": -0.23, "PBEsol": -0.22}, "initial-state_part_in_r²SCAN_eV": -0.21, "final-state_part_in_r²SCAN_eV": 0.0}], "in_r²SCAN": {"bader_charge_without_and_with_the_hole_e": [-0.36, -1.07], "correction_for_the_hole's_images_already_included_eV": 0.0}}], "agreement_of_the_functionals": {"shifts_whose_sign_they_agree_on": 7, "shifts_whose_sign_they_disagree_on": 0, "their_mean_span": "0.18 eV, or 11% of the shifts' mean size"}, "clean_face's_top_atoms'_binding_energies_in_r²SCAN_eV": ["Ta bonded to 10 Ta, 0.0 Å deep: 21.91", "Ta bonded to 14 Ta, 2.2 Å deep: 21.58"], "structure": {"about": "In Å, with z along the outward normal. The atoms with lines are numbered, and the rest of the species and the slab's nearest atoms follow.", "cell_ang": [[11.41, 0.0, 0.0], [-3.803, 10.757, 0.0], [0.0, 0.0, 20.0]], "atoms": ["Ti1 0.00 0.00 0.00", "Cl2 -4.21 -1.05 -0.16", "Cl3 1.80 1.56 0.36", "Ta4 1.34 3.02 -1.87", "Ta5 2.32 0.33 -1.92", "Ta6 -1.61 3.01 -1.97", "Ta7 -0.60 0.43 -2.29", "Cl -0.41 4.32 -0.16", "Cl -0.88 -2.22 0.36", "Ta -3.38 0.51 -1.97", "Ta 0.51 5.82 -1.98", "Ta -5.31 -2.42 -1.98", "Ta -1.52 -1.01 -4.31", "Ta 0.45 1.77 -4.31", "Ta 0.47 -2.30 -1.92", "Ta -2.40 -2.27 -1.87", "Ta -4.39 3.10 -2.04", "Ta -2.46 1.74 -4.32", "Ta 3.27 -2.31 -2.04", "Ta 1.39 -0.99 -4.28", "Ta -6.24 0.38 -2.01", "Ta -0.55 4.42 -4.22", "Ta 3.27 1.71 -4.24", "Ta -2.43 5.75 -2.01", "Ta 4.21 3.05 -2.04", "Ta 2.30 4.40 -4.24", "Ta -3.40 4.43 -4.26", "Ta 4.23 -0.96 -4.25", "Ta 3.29 5.74 -2.05"]}, "run_times": ["the ground state of a slab in VASP, in PBEsol and then RPBE and then r²SCAN (69 atoms): 3,568 s on 16 vCPUs (Intel Xeon).", "the ground state of a slab in VASP, in r²SCAN and then RPBE and then PBEsol (69 atoms): 7,689 s on 16 vCPUs (Intel Xeon).", "a core hole of a slab in VASP, in PBEsol and then RPBE and then r²SCAN, 7 runs (69 atoms): 3,362 to 8,046 s each on 16 vCPUs (AMD EPYC, Intel Xeon).", "a core hole of a slab in VASP, in r²SCAN and then RPBE and then PBEsol, 6 runs (69 atoms): 7,386 to 15,632 s each on 16 vCPUs (AMD EPYC, Intel Xeon)."]}